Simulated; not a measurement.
{"material": "TaIr₃ on Ge(111)", "family": "metallic compounds on silicon and germanium", "design": {"semiconductor": "Ge", "face": "(111)", "contact": "TaIr3"}, "name": "TaIr₃ on Ge(111)", "semiconductor": "Ge", "semiconductor_face": "(111)", "contact": "TaIr3", "contact_structure": "relaxed from COD 1538001", "contact_space_group": "Pm-3m", "spin": "none, so any magnetic order is left out", "terminating_element": null, "segregated_element": null, "method": "Periodic cells of alternating semiconductor and contact, each with two interfaces and its own orientation of the contact, which takes the strain. The learned potential PET-MAD chose each cell's endings and arrangement. Our DFT code then relaxed all but the semiconductor's middle in r²SCAN (PAW, 480 eV). A barrier joins r²SCAN's Fermi level to the bulk's HSE06 band edges through the electrostatic potential in that middle, with spin–orbit coupling in the valence edge. It and the interface energy are means of the cell's two interfaces. The interface energy is against the bulk semiconductor and the strained contact, whose strain energy is the learned potential's, at the chemical potentials given, which are in the middle of any range that is left free, and against the pure element for any added atoms. That with no reservoir has each cell at the potentials that favour it least, of those that the two crystals allow. A relaxation has settled once its forces are under 0.12 eV/Å and the next step promises under 0.03 eV, or once they are under 0.35 eV/Å and two steps have gained under 0.03 eV.", "check_against_measurements": {"summary": "This method failed its comparison with measurements on such contacts. Against published barriers of 12 compound contacts on Si and Ge, half of them sputtered nitrides and most with one reading, it was 0.30 eV off (root mean square). The difference between two contacts was 0.36 eV off, which is worse than the 0.26 eV of predicting none, and had the right sign in only 7 of 18 pairs that differ by 0.2 eV or more. Three of the nitrides, including the worst miss, had an amorphous layer at the interface, which the calculation lacks, but it fails without them too. SiGe and interface energies are unchecked. So these values are this method's, and aren't known to be a real contact's.", "properties": {}}, "known_limit": "In the comparison with measurements, six of the seven contacts on Ge whose electron barriers were calculated under 0.35 eV measure 0.49 to 0.60 eV. So a low calculated electron barrier on Ge, or a high one for holes, is probably not a real contact's.", "notes": ["every interface is clean and at 0 K; the search lets the outer 3 to 4 Å of each crystal mix, which for a reactive metal can take up most or all of the contact, as that may be only 11 Å thick", "the search is short and can miss the lowest arrangement, and the barriers have no image lowering or band bending", "the k-mesh is shifted to leave out the zone's centre, so states at a band's very edge aren't sampled; a negative barrier means that the Fermi level lies in the band, and its size is rough", "VASP supplied the band edges' small steps from the k-mesh to the true extrema, and the spin–orbit shift"], "caution": "Some of these results are doubtful; see the notes after them.", "electron_barrier_eV": 0.64, "hole_barrier_eV": 0.01, "hse06_band_gap_eV": 0.65, "interface_energy_J_per_m2": 1.51, "interface_energy_with_no_reservoir_J_per_m2": 1.68, "values_are": "means over the cells", "cells_without_a_result": 0, "barrier_standard_error_eV": 0.1, "barrier_standard_error_is": "from the 0.14 eV by which such a contact's cells usually scatter", "chemical_potentials_against_the_elements_eV": {"Ge": 0.0, "Ta": -1.5, "Ir": -0.5}, "cells": [{"contact_face": "(111)", "contact_strains_percent": [-3.7, -3.7], "area_angstrom2": 97.6, "formula": "Ge103Ir75Ta24", "electron_barrier_eV": 0.63, "hole_barrier_eV": 0.02, "interface_energy_J_per_m2": 1.5, "k_mesh": [4, 4, 1], "largest_force_eV_per_angstrom": 0.116, "relaxation_settled": true, "thickest_mixed_layer_angstrom": 0.3, "contact_atoms": 99, "contact_atoms_over_3.6_angstrom_from_the_semiconductors": 65, "structure_from_the_learned_potential": {"lattice_angstrom": [[-2.007, 10.427, 0.0], [-8.027, -6.951, 0.0], [-0.255, -4.596, 38.16]], "species": ["Ta", "Ta", "Ta", "Ta", "Ir", "Ir", "Ir", "Ir", "Ir", "Ir", "Ir", "Ir", "Ir", "Ir", "Ir", "Ir", "Ir", "Ir", "Ir", "Ta", "Ta", "Ir", "Ir", "Ir", "Ta", "Ir", "Ir", "Ir", "Ta", "Ir", "Ir", "Ir", "Ge", "Ge", "Ge", "Ge", "Ge", "Ge", "Ge", "Ge", "Ir", "Ge", "Ge", "Ge", "Ge", "Ge", "Ge", "Ge", "Ge", "Ge", "Ge", "Ge", "Ge", "Ge", "Ge", "Ge", "Ge", "Ge", "Ge", "Ge", "Ge", "Ge", "Ge", "Ge", "Ge", "Ge", "Ge", "Ge", "Ge", "Ge", "Ge", "Ge", "Ge", "Ge", "Ge", "Ge", "Ge", "Ge", "Ge", "Ge", "Ge", "Ge", "Ge", "Ge", "Ge", "Ge", "Ge", "Ge", "Ge", "Ge", "Ge", "Ge", "Ge", "Ge", "Ge", "Ge", "Ge", "Ge", "Ge", "Ge", "Ge", "Ge", "Ge", "Ge", "Ge", "Ge", "Ge", "Ge", "Ge", "Ge", "Ge", "Ge", "Ge", "Ge", "Ge", "Ge", "Ge", "Ge", "Ge", "Ge", "Ge", "Ge", "Ge", "Ge", "Ge", "Ge", "Ge", "Ge", "Ge", "Ir", "Ge", "Ir", "Ge", "Ge", "Ge", "Ge", "Ge", "Ge", "Ir", "Ir", "Ir", "Ta", "Ir", "Ta", "Ir", "Ir", "Ir", "Ir", "Ir", "Ta", "Ir", "Ta", "Ir", "Ir", "Ta", "Ir", "Ir", "Ir", "Ir", "Ir", "Ir", "Ir", "Ir", "Ir", "Ir", "Ta", "Ir", "Ir", "Ta", "Ta", "Ir", "Ir", "Ir", "Ir", "Ir", "Ir", "Ir", "Ir", "Ta", "Ta", "Ta", "Ta", "Ir", "Ir", "Ir", "Ir", "Ir", "Ir", "Ir", "Ir", "Ir", "Ir", "Ir", "Ir", "Ta", "Ta", "Ta", "Ta", "Ir", "Ir", "Ir", "Ir"], "cartesian_positions_angstrom": [[-8.004, -4.31, -15.385], [-4.999, 4.389, -15.384], [-9.008, 0.899, -15.358], [-3.97, -0.83, -15.304], [-2.992, 6.12, -15.44], [-7.504, 5.253, -15.462], [-2.487, 3.504, -15.425], [-1.978, 0.902, -15.406], [-8.496, -1.704, -15.427], [-5.498, 7.001, -15.397], [-9.506, 3.505, -15.44], [-5.984, -2.567, -15.411], [-4.491, 1.777, -15.407], [-6.49, 0.039, -15.401], [-3.477, 8.728, -15.37], [-6.995, 2.636, -15.424], [-3.476, 4.662, -13.21], [-6.022, 5.548, -13.168], [-1.487, 6.348, -13.186], [-8.0, 3.779, -13.296], [-6.997, -1.418, -13.262], [-0.458, 1.177, -13.149], [-6.473, -4.028, -13.147], [-0.966, 3.806, -13.115], [-2.986, 2.058, -13.198], [-4.996, 0.353, -13.079], [-2.441, -0.523, -12.969], [-7.493, 1.169, -13.041], [-3.998, 7.277, -13.13], [-1.966, 9.005, -13.024], [-4.503, -2.282, -12.898], [-5.506, 2.947, -13.058], [-3.979, -0.663, -11.086], [-6.03, 1.574, -11.085], [-7.902, -4.342, -11.125], [-9.061, 0.562, -11.104], [-0.737, -0.158, -11.071], [-5.12, -3.776, -11.066], [-5.174, 4.567, -11.055], [-2.337, 3.789, -11.016], [-3.176, 6.163, -10.932], [-8.106, 0.12, -8.737], [-3.938, 6.932, -8.745], [-5.992, -3.483, -8.701], [-5.956, 3.557, -8.735], [-4.034, -0.11, -8.638], [-0.075, -0.03, -8.639], [-6.028, 1.189, -7.867], [-2.073, 3.507, -8.561], [-8.035, -2.248, -7.867], [-8.037, 4.622, -7.85], [-2.052, 1.153, -7.805], [-3.958, -2.409, -7.779], [-2.056, 8.116, -7.729], [-4.03, 4.707, -7.71], [-8.027, -2.317, -5.325], [-2.007, 8.11, -5.325], [-6.02, 1.158, -5.325], [-8.027, 4.634, -5.325], [-2.007, 1.158, -5.325], [-4.013, 4.634, -5.325], [-4.013, -2.317, -5.325], [-6.02, -1.158, -4.506], [-8.027, 2.317, -4.506], [-4.013, 2.317, -4.506], [-6.02, 5.793, -4.506], [-8.027, -4.634, -4.506], [-2.007, 5.793, -4.506], [-2.007, -1.158, -4.506], [-6.02, -1.158, -2.048], [-8.027, 2.317, -2.048], [-4.013, 2.317, -2.048], [-6.02, 5.793, -2.048], [-8.027, -4.634, -2.048], [-2.007, 5.793, -2.048], [-2.007, -1.158, -2.048], [-4.013, 0.0, -1.229], [-6.02, 3.476, -1.229], [-2.007, 3.476, -1.229], [-4.013, 6.951, -1.229], [-6.02, -3.476, -1.229], [-8.027, 0.0, -1.229], [-2.007, 10.427, -1.229], [-4.013, 0.0, 1.229], [-6.02, 3.476, 1.229], [-2.007, 3.476, 1.229], [-4.013, 6.951, 1.229], [-6.02, -3.476, 1.229], [-8.027, 0.0, 1.229], [0.0, 0.0, 1.229], [-2.007, 1.158, 2.048], [-4.013, 4.634, 2.048], [-8.027, -2.317, 2.048], [-2.007, 8.11, 2.048], [-4.013, -2.317, 2.048], [-6.02, 1.158, 2.048], [-8.027, 4.634, 2.048], [-2.007, 1.158, 4.506], [-4.013, 4.634, 4.506], [-8.027, -2.317, 4.506], [-2.007, 8.11, 4.506], [-4.013, -2.317, 4.506], [-6.02, 1.158, 4.506], [-8.027, 4.634, 4.506], [-8.027, -4.634, 5.325], [-2.007, 5.793, 5.325], [-6.02, -1.158, 5.325], [-8.027, 2.317, 5.325], [-2.007, -1.158, 5.325], [-4.013, 2.317, 5.325], [-6.02, 5.793, 5.325], [-8.095, 2.296, 7.715], [-5.984, 5.798, 7.744], [-4.031, 2.274, 7.779], [-8.094, -4.635, 7.804], [-5.978, -1.1, 7.812], [-1.973, -1.173, 7.803], [-1.954, 5.796, 7.886], [-5.999, -3.488, 8.478], [-6.1, 3.458, 8.495], [-3.92, -0.008, 8.724], [-8.019, -6.923, 8.715], [-4.017, 6.916, 8.769], [-7.96, 0.078, 8.766], [-2.097, 3.418, 8.789], [-7.224, 3.195, 10.719], [-5.58, -3.708, 10.894], [-4.118, 5.251, 10.916], [-2.58, -2.148, 11.168], [-7.792, 0.574, 11.182], [-2.355, 2.164, 11.19], [-3.671, 0.046, 11.192], [-5.474, 1.601, 11.314], [-8.079, -6.228, 11.307], [-5.849, -1.181, 11.454], [-1.554, 5.745, 11.503], [-8.094, -3.367, 11.514], [-2.044, 8.502, 11.57], [-7.85, 4.733, 12.492], [-5.671, 6.49, 12.552], [-5.241, 3.802, 12.667], [-2.238, 0.365, 13.62], [-2.764, 2.973, 13.551], [-7.23, 2.201, 13.644], [-4.222, -1.387, 13.566], [-9.75, 3.013, 13.581], [-8.222, -4.848, 13.62], [-3.759, 8.155, 13.627], [-4.723, 1.246, 13.632], [-6.133, -3.2, 13.696], [-9.239, 0.334, 13.627], [-3.367, 5.53, 13.713], [-6.788, -0.509, 13.642], [-8.734, -2.244, 13.659], [-6.252, 4.98, 14.978], [-2.73, -1.103, 15.888], [-3.234, 1.531, 15.893], [-7.245, -1.958, 15.871], [-5.744, 2.43, 15.89], [-1.74, 5.867, 15.898], [-8.219, 3.293, 15.897], [-7.75, 0.663, 15.902], [-4.719, -2.873, 15.9], [-6.7, -4.588, 15.902], [-0.707, 0.652, 15.924], [-5.242, -0.225, 15.79], [-4.286, 6.703, 15.921], [-3.785, 4.131, 15.93], [-1.24, 3.253, 15.809], [-2.229, 8.472, 15.812], [-3.74, 0.076, 18.162], [-7.754, -3.404, 18.145], [-4.757, 5.287, 18.176], [-8.756, 1.813, 18.153], [-6.242, 0.942, 18.15], [-2.232, 4.413, 18.159], [-5.232, -4.284, 18.159], [-1.229, -0.8, 18.17], [-3.239, -2.541, 18.225], [-7.237, -6.008, 18.22], [-4.248, 2.687, 18.226], [-8.252, -0.798, 18.188], [-5.738, -1.662, 18.149], [-1.73, 1.815, 18.179], [-6.738, 3.568, 18.162], [-2.734, 7.028, 18.155], [-3.735, 8.184, 20.471], [-7.743, 4.714, 20.498], [-2.731, 2.975, 20.486], [-6.744, -0.506, 20.44], [-4.244, -1.372, 20.466], [-8.256, -4.845, 20.474], [-5.248, 3.847, 20.504], [-9.261, 0.364, 20.448], [-3.251, 5.571, 20.374], [-7.242, 2.117, 20.361], [-2.236, 0.365, 20.394], [-6.236, -3.122, 20.355], [-5.748, 6.44, 20.502], [-9.755, 2.968, 20.468], [-4.746, 1.233, 20.476], [-8.753, -2.25, 20.451]]}, "structure_relaxed_in_r2scan": {"lattice_angstrom": [[-2.007, 10.427, 0.0], [-8.027, -6.951, 0.0], [-0.236, -4.703, 38.14]], "species": ["Ta", "Ta", "Ta", "Ta", "Ir", "Ir", "Ir", "Ir", "Ir", "Ir", "Ir", "Ir", "Ir", "Ir", "Ir", "Ir", "Ir", "Ir", "Ir", "Ta", "Ta", "Ir", "Ir", "Ir", "Ta", "Ir", "Ir", "Ir", "Ta", "Ir", "Ir", "Ir", "Ge", "Ge", "Ge", "Ge", "Ge", "Ge", "Ge", "Ge", "Ir", "Ge", "Ge", "Ge", "Ge", "Ge", "Ge", "Ge", "Ge", "Ge", "Ge", "Ge", "Ge", "Ge", "Ge", "Ge", "Ge", "Ge", "Ge", "Ge", "Ge", "Ge", "Ge", "Ge", "Ge", "Ge", "Ge", "Ge", "Ge", "Ge", "Ge", "Ge", "Ge", "Ge", "Ge", "Ge", "Ge", "Ge", "Ge", "Ge", "Ge", "Ge", "Ge", "Ge", "Ge", "Ge", "Ge", "Ge", "Ge", "Ge", "Ge", "Ge", "Ge", "Ge", "Ge", "Ge", "Ge", "Ge", "Ge", "Ge", "Ge", "Ge", "Ge", "Ge", "Ge", "Ge", "Ge", "Ge", "Ge", "Ge", "Ge", "Ge", "Ge", "Ge", "Ge", "Ge", "Ge", "Ge", "Ge", "Ge", "Ge", "Ge", "Ge", "Ge", "Ge", "Ge", "Ge", "Ge", "Ge", "Ir", "Ge", "Ir", "Ge", "Ge", "Ge", "Ge", "Ge", "Ge", "Ir", "Ir", "Ir", "Ta", "Ir", "Ta", "Ir", "Ir", "Ir", "Ir", "Ir", "Ta", "Ir", "Ta", "Ir", "Ir", "Ta", "Ir", "Ir", "Ir", "Ir", "Ir", "Ir", "Ir", "Ir", "Ir", "Ir", "Ta", "Ir", "Ir", "Ta", "Ta", "Ir", "Ir", "Ir", "Ir", "Ir", "Ir", "Ir", "Ir", "Ta", "Ta", "Ta", "Ta", "Ir", "Ir", "Ir", "Ir", "Ir", "Ir", "Ir", "Ir", "Ir", "Ir", "Ir", "Ir", "Ta", "Ta", "Ta", "Ta", "Ir", "Ir", "Ir", "Ir"], "cartesian_positions_angstrom": [[-8.069, -4.296, -15.369], [-5.059, 4.394, -15.366], [-9.064, 0.905, -15.354], [-4.03, -0.825, -15.32], [-3.054, 6.126, -15.463], [-7.562, 5.264, -15.473], [-2.551, 3.522, -15.452], [-2.029, 0.906, -15.437], [-8.562, -1.69, -15.442], [-5.562, 7.011, -15.432], [-9.571, 3.516, -15.466], [-6.044, -2.564, -15.423], [-4.56, 1.779, -15.432], [-6.543, 0.052, -15.41], [-3.542, 8.742, -15.43], [-7.044, 2.636, -15.469], [-3.534, 4.677, -13.209], [-6.083, 5.573, -13.181], [-1.562, 6.377, -13.211], [-8.036, 3.761, -13.339], [-7.068, -1.407, -13.281], [-0.515, 1.186, -13.138], [-6.538, -4.026, -13.165], [-1.027, 3.824, -13.012], [-3.051, 2.067, -13.3], [-5.062, 0.376, -13.118], [-2.502, -0.492, -12.823], [-7.563, 1.188, -12.951], [-4.086, 7.327, -13.22], [-2.043, 9.026, -13.122], [-4.581, -2.26, -12.816], [-5.564, 2.972, -12.917], [-4.116, -0.589, -11.052], [-6.087, 1.523, -10.994], [-7.966, -4.372, -11.107], [-9.135, 0.55, -11.084], [-0.7, -0.225, -11.078], [-5.232, -3.758, -11.036], [-5.267, 4.606, -11.014], [-2.311, 4.104, -10.985], [-3.307, 6.284, -10.936], [-8.096, 0.107, -8.737], [-3.953, 6.959, -8.686], [-5.964, -3.494, -8.635], [-5.978, 3.563, -8.702], [-4.075, -0.077, -8.598], [-0.077, -0.034, -8.631], [-6.059, 1.215, -7.84], [-2.072, 3.504, -8.571], [-8.023, -2.254, -7.884], [-8.043, 4.613, -7.84], [-2.053, 1.148, -7.823], [-3.959, -2.38, -7.764], [-2.037, 8.11, -7.724], [-4.036, 4.703, -7.713], [-8.027, -2.317, -5.325], [-2.007, 8.11, -5.325], [-6.02, 1.158, -5.325], [-8.027, 4.634, -5.325], [-2.007, 1.158, -5.325], [-4.013, 4.634, -5.325], [-4.013, -2.317, -5.325], [-6.02, -1.158, -4.506], [-8.027, 2.317, -4.506], [-4.013, 2.317, -4.506], [-6.02, 5.793, -4.506], [-8.027, -4.634, -4.506], [-2.007, 5.793, -4.506], [-2.007, -1.158, -4.506], [-6.02, -1.158, -2.048], [-8.027, 2.317, -2.048], [-4.013, 2.317, -2.048], [-6.02, 5.793, -2.048], [-8.027, -4.634, -2.048], [-2.007, 5.793, -2.048], [-2.007, -1.158, -2.048], [-4.013, 0.0, -1.229], [-6.02, 3.476, -1.229], [-2.007, 3.476, -1.229], [-4.013, 6.951, -1.229], [-6.02, -3.476, -1.229], [-8.027, 0.0, -1.229], [-2.007, 10.427, -1.229], [-4.013, 0.0, 1.229], [-6.02, 3.476, 1.229], [-2.007, 3.476, 1.229], [-4.013, 6.951, 1.229], [-6.02, -3.476, 1.229], [-8.027, 0.0, 1.229], [0.0, 0.0, 1.229], [-2.007, 1.158, 2.048], [-4.013, 4.634, 2.048], [-8.027, -2.317, 2.048], [-2.007, 8.11, 2.048], [-4.013, -2.317, 2.048], [-6.02, 1.158, 2.048], [-8.027, 4.634, 2.048], [-2.007, 1.158, 4.506], [-4.013, 4.634, 4.506], [-8.027, -2.317, 4.506], [-2.007, 8.11, 4.506], [-4.013, -2.317, 4.506], [-6.02, 1.158, 4.506], [-8.027, 4.634, 4.506], [-8.027, -4.634, 5.325], [-2.007, 5.793, 5.325], [-6.02, -1.158, 5.325], [-8.027, 2.317, 5.325], [-2.007, -1.158, 5.325], [-4.013, 2.317, 5.325], [-6.02, 5.793, 5.325], [-8.052, 2.294, 7.733], [-5.972, 5.808, 7.745], [-4.023, 2.242, 7.788], [-8.083, -4.598, 7.804], [-5.986, -1.117, 7.798], [-1.98, -1.151, 7.78], [-1.962, 5.816, 7.903], [-5.983, -3.501, 8.473], [-6.034, 3.473, 8.518], [-3.943, -0.043, 8.706], [-8.002, -6.902, 8.64], [-4.024, 6.982, 8.732], [-7.96, 0.051, 8.739], [-2.09, 3.418, 8.786], [-7.212, 3.116, 10.711], [-5.585, -3.809, 10.894], [-4.278, 4.94, 10.958], [-2.614, -2.308, 11.057], [-7.874, 0.499, 11.16], [-2.376, 1.997, 11.158], [-3.726, -0.089, 11.184], [-5.559, 1.464, 11.299], [-8.004, -6.329, 11.236], [-5.882, -1.295, 11.405], [-1.619, 5.667, 11.447], [-8.107, -3.484, 11.45], [-2.118, 8.426, 11.507], [-7.85, 4.628, 12.512], [-5.687, 6.391, 12.569], [-5.276, 3.726, 13.089], [-2.272, 0.261, 13.611], [-2.768, 2.854, 13.49], [-7.296, 2.068, 13.626], [-4.241, -1.493, 13.55], [-9.784, 2.911, 13.547], [-8.233, -4.967, 13.566], [-3.792, 8.069, 13.562], [-4.737, 1.117, 13.576], [-6.173, -3.284, 13.678], [-9.271, 0.232, 13.566], [-3.331, 5.472, 13.651], [-6.805, -0.611, 13.574], [-8.759, -2.355, 13.574], [-6.371, 4.944, 15.076], [-2.775, -1.204, 15.83], [-3.276, 1.438, 15.851], [-7.287, -2.048, 15.837], [-5.784, 2.329, 15.821], [-1.785, 5.773, 15.849], [-8.272, 3.21, 15.865], [-7.799, 0.571, 15.846], [-4.76, -2.949, 15.877], [-6.781, -4.673, 15.88], [-0.746, 0.559, 15.888], [-5.293, -0.318, 15.724], [-4.334, 6.624, 15.874], [-3.837, 4.03, 15.816], [-1.282, 3.169, 15.726], [-2.27, 8.371, 15.75], [-3.786, -0.023, 18.114], [-7.802, -3.493, 18.113], [-4.803, 5.188, 18.125], [-8.8, 1.709, 18.116], [-6.287, 0.849, 18.097], [-2.281, 4.319, 18.087], [-5.282, -4.378, 18.141], [-1.272, -0.895, 18.127], [-3.284, -2.636, 18.204], [-7.285, -6.105, 18.204], [-4.29, 2.588, 18.184], [-8.3, -0.892, 18.162], [-5.79, -1.755, 18.11], [-1.774, 1.722, 18.127], [-6.785, 3.471, 18.116], [-2.78, 6.93, 18.105], [-3.782, 8.086, 20.431], [-7.784, 4.615, 20.475], [-2.776, 2.875, 20.432], [-6.793, -0.598, 20.401], [-4.288, -1.47, 20.423], [-8.299, -4.942, 20.439], [-5.291, 3.745, 20.442], [-9.305, 0.271, 20.418], [-3.296, 5.475, 20.309], [-7.29, 2.022, 20.309], [-2.278, 0.267, 20.343], [-6.286, -3.218, 20.302], [-5.791, 6.339, 20.462], [-9.799, 2.871, 20.441], [-4.792, 1.133, 20.428], [-8.806, -2.343, 20.404]]}}, {"contact_face": "(111)", "contact_strains_percent": [-3.7, -3.7], "area_angstrom2": 97.6, "formula": "Ge101Ir74Ta23", "electron_barrier_eV": 0.65, "hole_barrier_eV": 0.01, "interface_energy_J_per_m2": 1.52, "rough_electron_barriers_at_the_semiconductors_upper_and_lower_faces_from_the_field_in_its_middle_eV": [0.81, 0.48], "k_mesh": [4, 4, 1], "largest_force_eV_per_angstrom": 0.074, "relaxation_settled": true, "thickest_mixed_layer_angstrom": 0.7, "contact_atoms": 97, "contact_atoms_over_3.6_angstrom_from_the_semiconductors": 61, "structure_from_the_learned_potential": {"lattice_angstrom": [[-2.007, 10.427, 0.0], [-8.027, -6.951, 0.0], [-3.516, -4.559, 37.757]], "species": ["Ir", "Ta", "Ta", "Ta", "Ta", "Ir", "Ir", "Ir", "Ir", "Ir", "Ir", "Ir", "Ir", "Ir", "Ir", "Ir", "Ir", "Ir", "Ge", "Ir", "Ir", "Ir", "Ta", "Ta", "Ta", "Ir", "Ir", "Ir", "Ir", "Ir", "Ir", "Ir", "Ge", "Ge", "Ge", "Ge", "Ge", "Ge", "Ge", "Ge", "Ge", "Ge", "Ge", "Ge", "Ge", "Ge", "Ge", "Ge", "Ge", "Ge", "Ge", "Ge", "Ge", "Ge", "Ge", "Ge", "Ge", "Ge", "Ge", "Ge", "Ge", "Ge", "Ge", "Ge", "Ge", "Ge", "Ge", "Ge", "Ge", "Ge", "Ge", "Ge", "Ge", "Ge", "Ge", "Ge", "Ge", "Ge", "Ge", "Ge", "Ge", "Ge", "Ge", "Ge", "Ge", "Ge", "Ge", "Ge", "Ge", "Ge", "Ge", "Ge", "Ge", "Ge", "Ge", "Ge", "Ge", "Ge", "Ge", "Ge", "Ge", "Ge", "Ge", "Ge", "Ge", "Ge", "Ge", "Ge", "Ge", "Ge", "Ge", "Ge", "Ge", "Ge", "Ge", "Ge", "Ge", "Ge", "Ge", "Ge", "Ge", "Ge", "Ge", "Ge", "Ge", "Ir", "Ir", "Ge", "Ge", "Ge", "Ge", "Ge", "Ge", "Ge", "Ir", "Ir", "Ir", "Ir", "Ta", "Ir", "Ta", "Ta", "Ta", "Ir", "Ir", "Ir", "Ir", "Ir", "Ir", "Ir", "Ir", "Ir", "Ir", "Ir", "Ir", "Ir", "Ir", "Ir", "Ir", "Ir", "Ir", "Ir", "Ta", "Ta", "Ta", "Ta", "Ta", "Ta", "Ta", "Ta", "Ir", "Ir", "Ir", "Ir", "Ir", "Ir", "Ir", "Ir", "Ir", "Ir", "Ir", "Ir", "Ta", "Ta", "Ta", "Ta", "Ir", "Ir", "Ir", "Ir", "Ir", "Ir", "Ir", "Ir", "Ir", "Ir", "Ir", "Ir"], "cartesian_positions_angstrom": [[-7.073, -2.926, -15.488], [-5.045, -1.214, -15.323], [-1.036, 2.271, -15.324], [-2.048, 7.491, -15.31], [-6.069, 4.024, -15.285], [-3.048, 0.54, -15.414], [-5.546, 1.407, -15.412], [-3.552, 3.141, -15.405], [-6.58, -5.547, -15.422], [-7.556, -0.328, -15.414], [-1.549, 4.888, -15.402], [-8.064, 2.281, -15.388], [-4.546, -3.797, -15.415], [-4.066, 5.758, -15.372], [-0.533, -0.328, -15.39], [-2.553, -2.068, -15.375], [-8.529, -3.204, -13.187], [-6.549, -1.538, -13.171], [-6.109, -4.096, -13.269], [-7.614, 3.744, -13.114], [-4.549, 0.265, -13.104], [-9.546, 2.001, -13.122], [-7.045, 1.108, -13.188], [-2.032, -0.585, -13.193], [-3.061, 4.596, -13.183], [-9.039, -0.634, -13.117], [-2.566, 2.005, -13.088], [-3.56, 7.188, -13.089], [-5.053, 2.862, -13.018], [-5.6, 5.502, -13.033], [-8.06, -5.814, -12.752], [-4.016, -2.323, -12.648], [-1.188, 2.729, -11.124], [-6.256, 3.772, -11.098], [-3.97, 1.585, -11.05], [-5.425, -0.958, -11.049], [-2.491, 6.019, -10.993], [-8.552, 0.712, -10.979], [-2.158, 10.005, -10.892], [-4.144, 8.276, -10.906], [-6.277, 6.507, -10.765], [-4.082, 0.014, -8.803], [-5.921, -3.485, -8.802], [-1.892, 3.384, -8.762], [-4.056, 6.996, -8.659], [-6.026, 3.492, -8.632], [-8.042, 0.048, -8.604], [-10.02, 3.458, -8.478], [-3.946, 4.608, -7.875], [-7.963, -2.335, -7.872], [-6.012, 1.172, -7.796], [-2.055, 1.123, -7.782], [-8.0, 4.689, -7.784], [-4.046, -2.277, -7.745], [-2.024, 8.086, -7.721], [-8.027, -2.317, -5.325], [-2.007, 8.11, -5.325], [-6.02, 1.158, -5.325], [-8.027, 4.634, -5.325], [-2.007, 1.158, -5.325], [-4.013, 4.634, -5.325], [-4.013, -2.317, -5.325], [-6.02, -1.158, -4.506], [-8.027, 2.317, -4.506], [-4.013, 2.317, -4.506], [-6.02, 5.793, -4.506], [-8.027, -4.634, -4.506], [-2.007, 5.793, -4.506], [-2.007, -1.158, -4.506], [-6.02, -1.158, -2.048], [-8.027, 2.317, -2.048], [-4.013, 2.317, -2.048], [-6.02, 5.793, -2.048], [-8.027, -4.634, -2.048], [-2.007, 5.793, -2.048], [-2.007, -1.158, -2.048], [-4.013, 0.0, -1.229], [-6.02, 3.476, -1.229], [-2.007, 3.476, -1.229], [-4.013, 6.951, -1.229], [-6.02, -3.476, -1.229], [-8.027, 0.0, -1.229], [-2.007, 10.427, -1.229], [-4.013, 0.0, 1.229], [-6.02, 3.476, 1.229], [-2.007, 3.476, 1.229], [-4.013, 6.951, 1.229], [-6.02, -3.476, 1.229], [-8.027, 0.0, 1.229], [0.0, 0.0, 1.229], [-2.007, 1.158, 2.048], [-4.013, 4.634, 2.048], [-8.027, -2.317, 2.048], [-2.007, 8.11, 2.048], [-4.013, -2.317, 2.048], [-6.02, 1.158, 2.048], [-8.027, 4.634, 2.048], [-2.007, 1.158, 4.506], [-4.013, 4.634, 4.506], [-8.027, -2.317, 4.506], [-2.007, 8.11, 4.506], [-4.013, -2.317, 4.506], [-6.02, 1.158, 4.506], [-8.027, 4.634, 4.506], [-8.027, -4.634, 5.325], [-2.007, 5.793, 5.325], [-6.02, -1.158, 5.325], [-8.027, 2.317, 5.325], [-2.007, -1.158, 5.325], [-4.013, 2.317, 5.325], [-6.02, 5.793, 5.325], [-2.039, -1.12, 7.693], [-8.013, 2.274, 7.741], [-4.014, 2.263, 7.793], [-6.036, -1.193, 7.799], [-2.044, 5.813, 7.82], [-8.023, -4.686, 7.858], [-6.051, 5.792, 7.88], [-10.012, 3.361, 8.618], [-4.035, -0.042, 8.667], [-8.053, -0.0, 8.653], [-4.045, 7.036, 8.612], [-2.03, 3.47, 8.649], [-6.018, 3.398, 8.665], [-6.046, -3.476, 8.819], [-3.831, -0.637, 11.005], [-1.845, 9.82, 11.026], [-3.966, 8.177, 10.853], [-8.675, 0.665, 11.009], [-8.022, 4.543, 10.998], [-1.824, 0.832, 11.142], [-5.371, -2.539, 11.115], [-2.217, 3.686, 11.128], [-5.767, 2.853, 11.111], [-4.057, 3.308, 12.73], [-2.556, 7.58, 12.765], [-1.59, 2.358, 13.182], [-6.577, 4.132, 13.146], [-3.596, 0.659, 13.306], [-5.579, -1.099, 13.183], [-7.578, -2.849, 13.29], [-8.57, 2.357, 13.322], [-4.533, 5.851, 13.346], [-2.053, 4.979, 13.204], [-6.063, 1.485, 13.148], [-8.058, -0.25, 13.181], [-5.071, -3.751, 13.193], [-7.108, -5.466, 13.18], [-3.052, -1.986, 13.272], [-1.073, -0.272, 13.382], [-3.549, 4.679, 15.512], [-4.055, 7.292, 15.535], [-3.049, 2.09, 15.557], [-1.055, 3.819, 15.502], [-7.076, -1.404, 15.489], [-6.062, 5.538, 15.504], [-5.073, 0.332, 15.519], [-8.06, 3.815, 15.503], [-6.575, -4.018, 15.486], [-7.557, 1.196, 15.533], [-2.563, -0.544, 15.549], [-2.052, 9.022, 15.57], [-5.544, 2.932, 15.346], [-1.56, 6.448, 15.375], [-4.572, -2.285, 15.416], [-0.557, 1.206, 15.465], [-6.573, 0.043, 17.853], [-2.558, 3.522, 17.858], [-7.568, 5.255, 17.846], [-3.562, 8.732, 17.856], [-5.064, 4.378, 17.776], [-9.077, 0.906, 17.796], [-4.075, -0.833, 17.792], [-8.076, -4.301, 17.78], [-7.058, 2.655, 17.757], [-3.052, 6.127, 17.791], [-6.068, -2.568, 17.773], [-2.053, 0.914, 17.787], [-4.571, 1.784, 17.772], [-8.582, -1.688, 17.761], [-5.569, 6.993, 17.768], [-9.575, 3.522, 17.779], [-7.575, -2.85, 20.018], [-3.564, 0.619, 20.027], [-8.579, 2.357, 20.038], [-4.56, 5.838, 20.028], [-6.073, 1.494, 20.09], [-2.052, 4.972, 20.099], [-5.062, -3.722, 20.078], [-1.044, -0.241, 20.074], [-8.081, -0.252, 20.097], [-4.066, 3.227, 20.089], [-7.072, -5.46, 20.077], [-3.067, -1.989, 20.074], [-5.569, -1.125, 20.105], [-1.546, 2.357, 20.096], [-6.571, 4.094, 20.102], [-2.555, 7.568, 20.112]]}, "structure_relaxed_in_r2scan": {"lattice_angstrom": [[-2.007, 10.427, 0.0], [-8.027, -6.951, 0.0], [-3.503, -4.568, 37.749]], "species": ["Ir", "Ta", "Ta", "Ta", "Ta", "Ir", "Ir", "Ir", "Ir", "Ir", "Ir", "Ir", "Ir", "Ir", "Ir", "Ir", "Ir", "Ir", "Ge", "Ir", "Ir", "Ir", "Ta", "Ta", "Ta", "Ir", "Ir", "Ir", "Ir", "Ir", "Ir", "Ir", "Ge", "Ge", "Ge", "Ge", "Ge", "Ge", "Ge", "Ge", "Ge", "Ge", "Ge", "Ge", "Ge", "Ge", "Ge", "Ge", "Ge", "Ge", "Ge", "Ge", "Ge", "Ge", "Ge", "Ge", "Ge", "Ge", "Ge", "Ge", "Ge", "Ge", "Ge", "Ge", "Ge", "Ge", "Ge", "Ge", "Ge", "Ge", "Ge", "Ge", "Ge", "Ge", "Ge", "Ge", "Ge", "Ge", "Ge", "Ge", "Ge", "Ge", "Ge", "Ge", "Ge", "Ge", "Ge", "Ge", "Ge", "Ge", "Ge", "Ge", "Ge", "Ge", "Ge", "Ge", "Ge", "Ge", "Ge", "Ge", "Ge", "Ge", "Ge", "Ge", "Ge", "Ge", "Ge", "Ge", "Ge", "Ge", "Ge", "Ge", "Ge", "Ge", "Ge", "Ge", "Ge", "Ge", "Ge", "Ge", "Ge", "Ge", "Ge", "Ge", "Ge", "Ir", "Ir", "Ge", "Ge", "Ge", "Ge", "Ge", "Ge", "Ge", "Ir", "Ir", "Ir", "Ir", "Ta", "Ir", "Ta", "Ta", "Ta", "Ir", "Ir", "Ir", "Ir", "Ir", "Ir", "Ir", "Ir", "Ir", "Ir", "Ir", "Ir", "Ir", "Ir", "Ir", "Ir", "Ir", "Ir", "Ir", "Ta", "Ta", "Ta", "Ta", "Ta", "Ta", "Ta", "Ta", "Ir", "Ir", "Ir", "Ir", "Ir", "Ir", "Ir", "Ir", "Ir", "Ir", "Ir", "Ir", "Ta", "Ta", "Ta", "Ta", "Ir", "Ir", "Ir", "Ir", "Ir", "Ir", "Ir", "Ir", "Ir", "Ir", "Ir", "Ir"], "cartesian_positions_angstrom": [[-7.045, -2.948, -15.509], [-5.021, -1.232, -15.305], [-1.016, 2.25, -15.335], [-2.018, 7.469, -15.264], [-6.046, 3.998, -15.274], [-3.02, 0.51, -15.396], [-5.523, 1.384, -15.396], [-3.532, 3.113, -15.391], [-6.559, -5.581, -15.447], [-7.528, -0.348, -15.413], [-1.522, 4.856, -15.405], [-8.04, 2.268, -15.369], [-4.517, -3.82, -15.417], [-4.042, 5.736, -15.375], [-0.505, -0.354, -15.354], [-2.529, -2.094, -15.366], [-8.484, -3.254, -13.19], [-6.527, -1.567, -13.177], [-6.094, -4.133, -13.303], [-7.606, 3.756, -13.115], [-4.536, 0.242, -13.059], [-9.514, 1.98, -13.052], [-7.022, 1.088, -13.185], [-2.032, -0.615, -13.188], [-3.035, 4.571, -13.198], [-9.012, -0.675, -13.086], [-2.546, 1.996, -13.101], [-3.539, 7.164, -13.085], [-5.05, 2.846, -12.948], [-5.553, 5.475, -13.088], [-8.098, -5.863, -12.644], [-4.022, -2.37, -12.609], [-1.257, 2.789, -11.122], [-6.286, 3.79, -11.085], [-3.912, 1.564, -11.03], [-5.481, -0.959, -11.042], [-2.47, 5.994, -10.99], [-8.52, 0.603, -10.971], [-2.173, 9.982, -10.833], [-4.159, 8.231, -10.883], [-6.324, 6.457, -10.765], [-4.099, 0.01, -8.805], [-5.921, -3.482, -8.77], [-1.911, 3.37, -8.73], [-4.079, 6.998, -8.614], [-6.04, 3.483, -8.627], [-8.047, 0.07, -8.574], [-10.03, 3.45, -8.441], [-3.965, 4.602, -7.886], [-7.974, -2.329, -7.895], [-6.004, 1.17, -7.792], [-2.071, 1.1, -7.778], [-7.998, 4.681, -7.777], [-4.052, -2.272, -7.738], [-2.038, 8.081, -7.716], [-8.027, -2.317, -5.325], [-2.007, 8.11, -5.325], [-6.02, 1.158, -5.325], [-8.027, 4.634, -5.325], [-2.007, 1.158, -5.325], [-4.013, 4.634, -5.325], [-4.013, -2.317, -5.325], [-6.02, -1.158, -4.506], [-8.027, 2.317, -4.506], [-4.013, 2.317, -4.506], [-6.02, 5.793, -4.506], [-8.027, -4.634, -4.506], [-2.007, 5.793, -4.506], [-2.007, -1.158, -4.506], [-6.02, -1.158, -2.048], [-8.027, 2.317, -2.048], [-4.013, 2.317, -2.048], [-6.02, 5.793, -2.048], [-8.027, -4.634, -2.048], [-2.007, 5.793, -2.048], [-2.007, -1.158, -2.048], [-4.013, 0.0, -1.229], [-6.02, 3.476, -1.229], [-2.007, 3.476, -1.229], [-4.013, 6.951, -1.229], [-6.02, -3.476, -1.229], [-8.027, 0.0, -1.229], [-2.007, 10.427, -1.229], [-4.013, 0.0, 1.229], [-6.02, 3.476, 1.229], [-2.007, 3.476, 1.229], [-4.013, 6.951, 1.229], [-6.02, -3.476, 1.229], [-8.027, 0.0, 1.229], [0.0, 0.0, 1.229], [-2.007, 1.158, 2.048], [-4.013, 4.634, 2.048], [-8.027, -2.317, 2.048], [-2.007, 8.11, 2.048], [-4.013, -2.317, 2.048], [-6.02, 1.158, 2.048], [-8.027, 4.634, 2.048], [-2.007, 1.158, 4.506], [-4.013, 4.634, 4.506], [-8.027, -2.317, 4.506], [-2.007, 8.11, 4.506], [-4.013, -2.317, 4.506], [-6.02, 1.158, 4.506], [-8.027, 4.634, 4.506], [-8.027, -4.634, 5.325], [-2.007, 5.793, 5.325], [-6.02, -1.158, 5.325], [-8.027, 2.317, 5.325], [-2.007, -1.158, 5.325], [-4.013, 2.317, 5.325], [-6.02, 5.793, 5.325], [-2.031, -1.112, 7.69], [-8.027, 2.301, 7.751], [-4.012, 2.262, 7.786], [-6.049, -1.168, 7.779], [-2.048, 5.817, 7.809], [-8.027, -4.678, 7.849], [-6.046, 5.822, 7.887], [-10.029, 3.39, 8.618], [-4.044, -0.054, 8.648], [-8.065, 0.007, 8.624], [-4.028, 7.041, 8.612], [-2.031, 3.471, 8.632], [-6.0, 3.42, 8.661], [-6.057, -3.448, 8.759], [-3.816, -0.623, 10.987], [-1.775, 9.891, 11.026], [-3.923, 8.223, 10.827], [-8.599, 0.705, 10.98], [-7.918, 4.512, 11.052], [-1.796, 0.829, 11.105], [-5.319, -2.556, 11.058], [-2.223, 3.684, 11.134], [-5.6, 2.855, 11.131], [-3.997, 3.268, 12.901], [-2.494, 7.554, 12.704], [-1.529, 2.33, 13.162], [-6.528, 4.096, 13.143], [-3.558, 0.622, 13.32], [-5.526, -1.134, 13.178], [-7.525, -2.89, 13.294], [-8.527, 2.291, 13.343], [-4.494, 5.84, 13.337], [-2.002, 4.949, 13.215], [-6.024, 1.44, 13.059], [-8.008, -0.286, 13.163], [-5.03, -3.778, 13.133], [-7.054, -5.517, 13.19], [-2.987, -2.01, 13.24], [-1.032, -0.301, 13.35], [-3.506, 4.651, 15.489], [-4.017, 7.269, 15.527], [-3.02, 2.071, 15.524], [-1.022, 3.785, 15.49], [-7.03, -1.437, 15.492], [-6.024, 5.503, 15.5], [-5.032, 0.299, 15.532], [-8.023, 3.777, 15.503], [-6.531, -4.049, 15.492], [-7.521, 1.157, 15.559], [-2.523, -0.574, 15.541], [-2.023, 8.986, 15.559], [-5.522, 2.891, 15.309], [-1.51, 6.42, 15.331], [-4.532, -2.321, 15.342], [-0.518, 1.17, 15.437], [-6.536, 0.011, 17.853], [-2.523, 3.486, 17.848], [-7.529, 5.224, 17.843], [-3.524, 8.697, 17.852], [-5.027, 4.344, 17.766], [-9.039, 0.875, 17.8], [-4.037, -0.866, 17.784], [-8.037, -4.335, 17.774], [-7.018, 2.623, 17.769], [-3.016, 6.095, 17.791], [-6.027, -2.598, 17.775], [-2.014, 0.881, 17.782], [-4.533, 1.752, 17.765], [-8.546, -1.721, 17.75], [-5.53, 6.961, 17.762], [-9.536, 3.495, 17.777], [-7.534, -2.888, 20.01], [-3.524, 0.585, 20.006], [-8.538, 2.326, 20.024], [-4.525, 5.799, 20.007], [-6.031, 1.46, 20.098], [-2.013, 4.936, 20.093], [-5.022, -3.76, 20.078], [-1.004, -0.276, 20.061], [-8.041, -0.286, 20.087], [-4.027, 3.191, 20.09], [-7.033, -5.497, 20.072], [-3.028, -2.022, 20.055], [-5.528, -1.161, 20.106], [-1.508, 2.324, 20.096], [-6.529, 4.06, 20.105], [-2.511, 7.533, 20.1]]}}], "notes_on_the_results": {"notes": ["at hole barriers under 0.02 eV the Fermi level is inside r²SCAN's own valence band, whose holes may hold the barrier up", "the search could add or remove atoms at the chemical potentials given, as if from a reservoir, and the interface energy includes what that gained; had the two crystals been their only source, with pure elements left over, the same cells would give 1.68 J/m², or less if those elements reacted in turn"]}, "run_times": ["structure search with the learned potential PET-MAD, 2 runs (198 to 202 atoms): 642 to 1,093 s each on 16 vCPUs (AMD EPYC, Intel Xeon).", "r²SCAN relaxation in our DFT code, 2 runs (198 to 202 atoms): 562 to 1,358 s each on 60 vCPUs (AMD EPYC, Intel Xeon).", "r²SCAN single point in our DFT code (202 atoms): 2,486 s on 60 vCPUs (Intel Xeon).", "r²SCAN single point in our DFT code (198 atoms): 372 s on 60 vCPUs (AMD EPYC)."]}